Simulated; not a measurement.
{"formula": "YSc3Al8", "space_group": "R3m", "property": "electric field gradients and quadrupole couplings", "method": {"name": "r²SCAN", "program": "dft", "known_error": "In our tests on 74 crystals, 83 quadrupole couplings of various elements lay typically 10% from the measured ones, and within 25% four times in five, though small ones can be far off."}, "notes": ["The gradients are for atoms at rest. Vzz is the tensor's principal value of largest size. A coupling is the size of eQVzz/h, for the isotope's tabulated quadrupole moment Q (Stone, IAEA, INDC(NDS)-0833, 2021). A site's number counts its element's sites in the structure's order."], "caution": "Some of these results are doubtful; see the notes after them.", "structure": {"cell": {"a": 5.397, "c": 26.476}, "sites": [["Y", "3a", 0, 0, 0], ["Sc", "3a", 0, 0, 0.126], ["Sc", "3a", 0, 0, 0.5003], ["Sc", "3a", 0, 0, 0.6236], ["Al", "3a", 0, 0, 0.3123], ["Al", "3a", 0, 0, 0.8128], ["Al", "9b", 0.1663, 0.8337, 0.3973], ["Al", "9b", 0.1673, 0.8327, 0.8947]], "relaxed_in": "r²SCAN", "starting_structure": "a calculated one from the Alexandria database"}, "values": {"sites": {"Y": {"Vzz_1e21_V_per_m2": -0.45, "asymmetry": 0.0}, "Sc1": {"Vzz_1e21_V_per_m2": 0.05, "asymmetry": 0.0, "isotope": "45Sc", "quadrupole_coupling_size_MHz": 0.268, "highest_NQR_line_MHz": 0.057}, "Sc2": {"Vzz_1e21_V_per_m2": 0.04}, "Sc3": {"Vzz_1e21_V_per_m2": -0.06, "asymmetry": 0.0, "isotope": "45Sc", "quadrupole_coupling_size_MHz": 0.307, "highest_NQR_line_MHz": 0.066}, "Al1": {"Vzz_1e21_V_per_m2": 1.05, "asymmetry": 0.0, "Vzz_axis": "along c", "isotope": "27Al", "quadrupole_coupling_size_MHz": 3.73, "highest_NQR_line_MHz": 1.12}, "Al2": {"Vzz_1e21_V_per_m2": 0.4, "asymmetry": 0.0, "Vzz_axis": "along c", "isotope": "27Al", "quadrupole_coupling_size_MHz": 1.43, "highest_NQR_line_MHz": 0.428}, "Al3": {"Vzz_1e21_V_per_m2": 0.73, "asymmetry": 0.69, "Vzz_axis": "at 37° to its shortest bond (to Al)", "isotope": "27Al", "quadrupole_coupling_size_MHz": 2.59, "highest_NQR_line_MHz": 0.721}, "Al4": {"Vzz_1e21_V_per_m2": 0.67, "asymmetry": 0.57, "Vzz_axis": "at 33° to its shortest bond (to Al)", "isotope": "27Al", "quadrupole_coupling_size_MHz": 2.38, "highest_NQR_line_MHz": 0.677}}}, "ground_state": {"method": "r²SCAN", "program": "dft", "energy_above_hull_meV_per_atom": 7, "magnetic_order": "none"}, "notes_on_the_results": {"notes": ["At Al2, a coarser mesh of k-points changes the gradient by 7%.", "By Löwdin's projections, Al1's p orbital along the axis of Vzz holds 0.67 electrons, and the two across it 0.86 each on average; Al3's p orbital along the axis of Vzz holds 0.68 electrons, and the two across it 0.87 each on average; Al4's p orbital along the axis of Vzz holds 0.68 electrons, and the two across it 0.88 each on average. These counts move charge from anions to cations, so they compare only between sites with like neighbours, and to about 0.03 electron. In our tests an imbalance of under 0.2 electron followed the gradient poorly.", "At Y, Sc1, Sc2 and Sc3, a coarser mesh of k-points may change the gradient by up to a quarter, or by 0.04 × 10²¹ V/m² where it is small.", "At Sc2 the asymmetry comes out as 0.00, and 45Sc's coupling and highest NQR line as 0.204 and 0.044 MHz. Only Vzz is given as a value, and it shows only that the gradient is near zero, since in a metal so small a one may be mostly the k-mesh's noise."]}, "run_times": {"this_property": ["r²SCAN single point with electric field gradients (12 atoms, 864 k-points): 10 s on 16 vCPUs (AMD EPYC).", "r²SCAN single point with electric field gradients (12 atoms, 500 k-points): 20 s on 4 vCPUs (AMD EPYC).", "r²SCAN single point (12 atoms, 500 k-points): 31 s on 4 vCPUs (AMD EPYC).", "Together these used 6.1 vCPU-minutes."]}}